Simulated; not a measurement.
{"formula": "Ni9Sn2Sb", "space_group": "P4/mmm", "property": "electric field gradients and quadrupole couplings", "method": {"name": "r²SCAN", "program": "our DFT code", "known_error": "In our tests on 74 crystals, 83 quadrupole couplings of various elements lay typically 10% from the measured ones, and within 25% four times in five, though small ones can be far off."}, "notes": ["The gradients are for atoms at rest. Vzz is the tensor's principal value of largest size. A coupling is the size of eQVzz/h, for the isotope's tabulated quadrupole moment Q (Stone, IAEA, INDC(NDS)-0833, 2021). A site's number counts its element's sites in the structure's order.", "Spin–orbit coupling is left out, which can move the gradients at and beside Sn and Sb. In our tests it moved some heavy elements' by next to nothing, and Bi's in Bi₂Se₃ by over half.", "The gradient at Ni1, Ni2, Ni3 and Ni4 is less sure than the known error says. In our repeats of gradients over 0.3 × 10²¹ V/m² that passed our other checks, our DFT code's and VASP's sizes differed by over a quarter at 17 of 48 sites of Ni and 12 of 44 of Ir, against 4% of all others."], "caution": "Some of these results are doubtful; see the notes after them.", "structure": {"cell": {"a": 3.688, "c": 11.066}, "sites": [["Ni", "1a", 0, 0, 0], ["Ni", "2e", 0, 0.5, 0.5], ["Ni", "2g", 0, 0, 0.3319], ["Ni", "4i", 0, 0.5, 0.1653], ["Sn", "2h", 0.5, 0.5, 0.3342], ["Sb", "1c", 0.5, 0.5, 0]], "relaxed_in": "r²SCAN", "starting_structure": "a calculated one from the Alexandria database"}, "values": {"sites": {"Ni1": {"Vzz_1e21_V_per_m2": -5.41, "asymmetry": 0.0, "isotope": "61Ni", "quadrupole_coupling_size_MHz": 21.2, "highest_NQR_line_MHz": 10.6}, "Ni2": {"Vzz_1e21_V_per_m2": -4.24, "asymmetry": 0.05, "isotope": "61Ni", "quadrupole_coupling_size_MHz": 16.6, "highest_NQR_line_MHz": 8.31}, "Ni3": {"Vzz_1e21_V_per_m2": -4.23, "asymmetry": 0.0, "isotope": "61Ni", "quadrupole_coupling_size_MHz": 16.6, "highest_NQR_line_MHz": 8.29}, "Ni4": {"Vzz_1e21_V_per_m2": -4.81, "asymmetry": 0.05, "isotope": "61Ni", "quadrupole_coupling_size_MHz": 18.9, "highest_NQR_line_MHz": 9.43}, "Sn": {"Vzz_1e21_V_per_m2": -0.05, "asymmetry": 0.0}, "Sb": {"Vzz_1e21_V_per_m2": 0.4, "asymmetry": 0.0, "Vzz_axis": "along c", "isotope": "121Sb", "quadrupole_coupling_size_MHz": 5.21, "highest_NQR_line_MHz": 1.56}}}, "ground_state": {"method": "r²SCAN", "program": "our DFT code", "energy_above_hull_meV_per_atom": 7, "magnetic_order": "none"}, "notes_on_the_results": {"notes": ["At Sb, a coarser mesh of k-points changes the gradient by 7%.", "By Löwdin's projections, Sb's p orbital along the axis of Vzz holds 1.18 electrons, and the two across it 1.19 each on average. These counts move charge from anions to cations, so they compare only between sites with like neighbours, and to about 0.03 electron. In our tests an imbalance of under 0.2 electron followed the gradient poorly.", "At Ni1, Ni2, Ni3, Ni4 and Sn, a coarser mesh of k-points may change the gradient by up to a quarter, or by 0.04 × 10²¹ V/m² where it is small."]}, "run_times": {"this_property": ["Our DFT code, r²SCAN single point with electric field gradients (12 atoms, 1,152 k-points): 22 s on 16 vCPUs (AMD EPYC).", "Our DFT code, r²SCAN single point with electric field gradients (12 atoms, 588 k-points): 46 s on 4 vCPUs (AMD EPYC).", "Our DFT code, r²SCAN single point (12 atoms, 588 k-points): 1.8 min on 4 vCPUs (Intel Xeon).", "Together these used 16 vCPU-minutes."]}}